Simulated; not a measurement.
{"formula": "NaBeAs", "space_group": "P6_3/mmc", "property": "lattice thermal conductivity", "of": {"temperature_K": 300}, "method": {"name": "the phonons' Boltzmann equation with three-phonon, four-phonon and isotope scattering, and wave-like tunnelling between branches, on forces from r²SCAN", "program": "Our DFT code, phono3py 4.13 and FourPhonon 1.3, with our own scripts for the force constants", "known_error": "In our test of r²SCAN near 300 K on 44 crystals that are bonded in three dimensions, it lay typically 13% above single crystals' measured values and 50% above polycrystals', and one in ten was off by a factor of 2."}, "notes": ["The crystal is taken as perfectly ordered, and any mixing of its elements on one kind of site, as in a solid solution, would usually lower the conductivity, and greatly if their masses differ widely.", "The conductivity is a mean over directions, for the perfect lattice as it is at 0 K, whether or not that survives to this temperature.", "The force constants were fitted to the forces in 92 randomly displaced supercells, with Born charges found by perturbation theory in our DFT code with r²SCAN.", "The strongest bonds set the cubic forces' share, which says little of a loosely held atom.", "The carriers' medians are weighted by the heat that each mode carries, and that of the free path needn't be the product of the other two. These medians follow whichever modes still carry the heat, so more scattering can raise them.", "The carriers' speed along a direction is only its part that way, and the figures that name no direction are of the mean.", "Branches are counted from the lowest at each wavevector.", "The phonons' mesh has 2,023 wavevectors, and a listed mode's share of the heat is that of all its equivalent wavevectors together. The modes nearest Γ also stand for the longer waves that the mesh misses, so their shares, and those of the lowest frequencies, depend on the mesh. The four-phonon rates are sampled at random, so the lifetime and share of a mode that is scattered mostly that way can be far off.", "Tunnelling between branches is in the conductivity, and is left out of the shares of the heat and of the medians.", "The grains' walls are taken to scatter every phonon. The values by axis within one grain have the bulk crystal's tunnelling.", "Wavevectors q are in the reciprocal axes of the conventional cell.", "The remaining notes are on the crystal's structure and ground state.", "The gap in r²SCAN is typically 20 to 30% too narrow, by our tests."], "structure": {"cell": {"a": 3.814, "c": 8.888}, "sites": [["Na", "2a", 0, 0, 0], ["Be", "2c", "1/3", "2/3", 0.25], ["As", "2d", "1/3", "2/3", 0.75]], "relaxed_in": "r²SCAN", "starting_structure": "a measured one from the Crystallography Open Database"}, "values": {"conductivity_W_per_m_K": 10, "conductivity_by_axis_W_per_m_K": {"a": 14, "b": 14, "c": 3.0}, "isotopically_pure_conductivity_W_per_m_K": 10, "conductivity_in_100_nm_grains_W_per_m_K": 7.3, "conductivity_by_axis_within_one_100_nm_grain_W_per_m_K": {"a": 9.9, "b": 9.9, "c": 2.0}, "frequency_below_which_heat_is_carried_in_100_nm_grains_cm-1": {"50%": 115, "90%": 349}, "percent_of_heat_by_the_lowest_three_branches_in_100_nm_grains": 34, "lattice_thermal_diffusivity_mm2_per_s": 5.5, "isochoric_heat_capacity_MJ_per_m3_K": 1.88, "heat_carriers": {"median_free_path_nm": 29, "median_speed_km_per_s": 3.1, "median_lifetime_ps": 9.2, "percent_of_heat_capacity_that_carries_half_the_heat": 3.0}, "heat_carriers_along_the_best_direction": {"median_speed_km_per_s": 2.7, "median_lifetime_ps": 9.2, "percent_of_heat_capacity_that_carries_half_the_heat": 1.9}, "heat_carriers_along_the_worst_direction": {"median_speed_km_per_s": 1.9, "median_lifetime_ps": 10, "percent_of_heat_capacity_that_carries_half_the_heat": 0.78}, "frequency_below_which_heat_is_carried_cm-1": {"50%": 105, "90%": 216}, "percent_of_heat_by_frequency_cm-1": {"0 to 100": 47, "100 to 200": 41, "200 to 300": 3, "300 to 400": 4, "400 to 500": 0, "500 to 600": 4, "over 600": 1}, "percent_of_heat_by_branch": {"1": 6, "2": 13, "3": 26, "4": 9, "5": 14, "6": 8, "7 to 18": 24}, "modes_that_carry_the_most_heat": [{"branch": 3, "at": "q = (1/17, 0, 0)", "equivalent_wavevectors": 6, "frequency_cm-1": 42, "speed_km_per_s": 7.0, "lifetime_ps": 64, "percent_of_heat": 6.1}, {"branch": 3, "at": "q = (1/17, 0, 1/7)", "equivalent_wavevectors": 12, "frequency_cm-1": 45, "speed_km_per_s": 6.6, "lifetime_ps": 27, "percent_of_heat": 3.8}, {"branch": 5, "at": "q = (2/17, 1/17, 1/7)", "equivalent_wavevectors": 24, "frequency_cm-1": 105, "speed_km_per_s": 5.4, "lifetime_ps": 14, "percent_of_heat": 2.0}, {"branch": 3, "at": "q = (2/17, 0, 1/7)", "equivalent_wavevectors": 12, "frequency_cm-1": 83, "speed_km_per_s": 6.2, "lifetime_ps": 18, "percent_of_heat": 1.7}, {"branch": 2, "at": "q = (1/17, 0, 0)", "equivalent_wavevectors": 6, "frequency_cm-1": 27, "speed_km_per_s": 4.3, "lifetime_ps": 43, "percent_of_heat": 1.6}, {"branch": 5, "at": "q = (2/17, 1/17, 2/7)", "equivalent_wavevectors": 24, "frequency_cm-1": 107, "speed_km_per_s": 5.1, "lifetime_ps": 12, "percent_of_heat": 1.5}, {"branch": 5, "at": "q = (2/17, 1/17, 0)", "equivalent_wavevectors": 12, "frequency_cm-1": 105, "speed_km_per_s": 5.5, "lifetime_ps": 19, "percent_of_heat": 1.4}, {"branch": 3, "at": "q = (0, 0, 1/7)", "equivalent_wavevectors": 2, "frequency_cm-1": 23, "speed_km_per_s": 4.2, "lifetime_ps": 120, "percent_of_heat": 1.3}], "heat_capacity_weighted_anharmonic_linewidth_percent_of_frequency": 1.2, "cubic_forces_at_classical_thermal_displacements_percent_of_harmonic": 17, "four_phonon_percent_of_heat_carrying_phonons_scattering": 32, "tunnelling_percent_of_conductivity": 1}, "ground_state": {"method": "r²SCAN", "program": "our DFT code", "energy_above_hull_meV_per_atom": 0, "magnetic_order": "none"}, "notes_on_the_results": {"notes": ["The conductivity would be 104% higher without four-phonon scattering, and 2% lower in the relaxation-time approximation. The rise without four-phonon scattering is more than those collisions' share suggests, partly since it rests on modes with little other scattering, which are sampled coarsely.", "Our own correction for the longest sound waves, which phono3py's mesh samples poorly, gives 7% of the conductivity.", "By the fitted force constants, the lowest optical mode at Γ is 69 cm⁻¹, moving the atoms mostly perpendicular to c, with 90% of its kinetic energy on As and 10% on Be; and the lowest mode of the waves that double the cell, at A, is 45 cm⁻¹, moving the atoms mostly perpendicular to c, with 76% of its kinetic energy on As and 15% on Na.", "A separate calculation of its harmonic spectrum, by frozen waves, found no imaginary mode at its own wavevectors.", "The remaining notes are on the crystal's structure and ground state.", "An estimate puts this formula's other structure higher. It rests on a stored DFT result in VASP's r²SCAN, shifted by a fit to the scale of our DFT code's r²SCAN. Only the shift depends on a structure that a learned potential relaxed."]}, "run_times": {"this_property": ["Drawing of randomly displaced supercells: 2 s on 4 vCPUs (AMD EPYC).", "Our DFT code, r²SCAN single point, 88 runs: from 8 s (18 atoms, 18 k-points) to 28 s (30 atoms, 12 k-points) on 4 vCPUs (AMD EPYC), summing to 25 min.", "Our DFT code, r²SCAN single point, 8 runs (30 atoms): from 11 s (20 k-points) to 18 s (36 k-points) on 16 vCPUs (AMD EPYC), summing to 1.8 min.", "Our DFT code, r²SCAN DFPT permittivity and Born charges with their ground state (6 atoms, 147 k-points, further k-points of its own for the field's response): 24 s on 4 vCPUs (AMD EPYC).", "phono3py and FourPhonon, phonon Boltzmann transport with three-phonon scattering and randomly sampled four-phonon processes, after a fit of force constants to given forces (6 atoms, 2,023 three-phonon q-points): 2.5 min on 16 vCPUs (AMD EPYC).", "Together these used 2.8 vCPU-hours."]}}